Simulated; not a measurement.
{"formula": "Sc2NiPd", "space_group": "P4/mmm", "property": "orbital make-up of the electronic states", "method": {"name": "r²SCAN, with Löwdin's projections of the states", "program": "our DFT code", "known_error": "In our tests on 61 crystals, our DFT code and VASP agreed within 0.05 eV on a centre and 1 point on a share nine times in ten, but another choice of orbitals often changes a share by 10 to 60% of itself, and typically moves a centre by 0.1 eV, or by 0.3 for an early metal's d and 0.7 for a metal's p."}, "notes": ["Our DFT code projects the states on free atoms' orbitals, made orthogonal by Löwdin's method, and our own script averages over energy, so counts and shares are approximate.", "A shell's centre is the mean energy of the middle 80% of its filled states, over all its element's atoms, and its marks are the means around their 10% and 90% points. Its count includes its share of the bonds, so a formally empty shell has one too.", "Energies are from the Fermi level, and states are counted down to −12 eV, or −17 for Sc 3d. A shell may have gaps between its marks, so its centre is a mean and needn't be a level. Weight in a distant band can pull a mark far out, and the centre too.", "Densities of states are of both spins, and are converged to about 5%, except beside narrow peaks and in dips. Those at the Fermi level are averaged over about 0.1 eV, so beside a steep edge they take in its tail.", "The rest of the states lies in shells that aren't named, such as most elements' outer s, or in no orbital, as between the atoms. Most metals' empty p shells aren't projected on, so their neighbours' counts and shares take in part of that weight.", "The d shell of Sc is wide enough to take in part of the neighbours' states, so its weight in the filled states and at the Fermi level can be too high."], "caution": "The crystal's structure or ground state is in some doubt; see the notes after the results.", "structure": {"cell": {"a": 3.208, "c": 6.499}, "sites": [["Sc", "2g", 0, 0, 0.2374], ["Ni", "1c", 0.5, 0.5, 0], ["Pd", "1d", 0.5, 0.5, 0.5]], "relaxed_in": "r²SCAN", "starting_structure": "a calculated one from the Alexandria database"}, "values": {"filled_shells": {"Sc 3d": {"electrons_per_atom": 1.8, "centre_eV": -2.33, "lower_mark_eV": -4.3, "upper_mark_eV": -0.4}, "Ni 3d": {"electrons_per_atom": 8.9, "centre_eV": -2.14, "lower_mark_eV": -2.9, "upper_mark_eV": -1.3}, "Pd 4d": {"electrons_per_atom": 9.3, "centre_eV": -3.7, "lower_mark_eV": -4.5, "upper_mark_eV": -2.5}}, "states_at_the_fermi_level_per_eV_per_atom": 0.61, "mean_states_per_eV_per_atom_in_ranges_from_the_fermi_level": {"−1.5 to 0 eV": 0.53, "−0.3 to 0 eV": 0.6, "0 to 0.3 eV": 0.68, "0 to 1.5 eV": 1.02}, "shares_at_the_fermi_level_percent": {"Sc 3d": 48, "Ni 3d": 18, "Pd 4d": 7, "the rest": 26}, "states_at_the_fermi_level_per_eV_per_atom_of_its_element": {"Sc 3d": 0.6, "Ni 3d": 0.45, "Pd 4d": 0.17}}, "ground_state": {"method": "r²SCAN", "program": "our DFT code", "energy_above_hull_meV_per_atom": 1, "magnetic_order": "none"}, "notes_on_the_results": {"notes": ["Within 1.5 eV of the Fermi level the density of states, per eV and atom and averaged over about 0.1 eV, is highest (1.69) at +1.20 eV. It stays above half of that from +0.63 to +1.38 eV. Within 1.5 eV of the Fermi level it is lowest (0.42) at −1.20 eV.", "The remaining notes are on the crystal's structure and ground state.", "Learned potentials relaxed some other structures of this formula and put them higher, and DFT didn't calculate them, so one may still be lower."]}, "run_times": {"this_property": ["Our DFT code, r²SCAN single point with density of states (4 atoms, 726 k-points, 4,000-point k-mesh for the density of states): 23 s on 4 vCPUs (AMD EPYC)."]}}